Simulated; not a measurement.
{"formula": "Ge4SiSe6", "space_group": "Cc", "property": "band gap under pressure", "method": {"name": "r²SCAN+rVV10, from cells of slightly less and more volume with the shape and atoms relaxed, at 0 K", "program": "dft", "known_error": "In our tests of r²SCAN on nine mostly stiff crystals without moments, the gap's dE/d ln V was on average 1.0 eV from the measured one and its dE/dP 7 meV per GPa, though a soft crystal's error per GPa can be many times that."}, "notes": ["The remaining notes are on the crystal's structure and ground state.", "The gap in r²SCAN+rVV10 is typically 20 to 30% too narrow, by our tests."], "caution": "Some of these results are doubtful; see the notes after them.", "values": {"gap_slope_with_pressure_meV_per_GPa": -88.0, "gap_slope_with_log_volume_eV": 2.02, "least_direct_gap_slope_with_log_volume_eV": null, "hydrostatic_bulk_modulus_GPa": 23.0}, "structure": {"cell": {"a": 16.217, "b": 6.899, "c": 13.115, "beta": 124.92}, "sites": [["Ge", "4a", 0, 0.0456, 0], ["Ge", "4a", 0.0143, 0.3965, 0.3014], ["Ge", "4a", 0.1684, 0.1619, 0.7972], ["Ge", "4a", 0.3213, 0.3081, 0.1776], ["Si", "4a", 0.2636, 0.2205, 0.5879], ["Se", "4a", 0.0209, 0.2237, 0.8371], ["Se", "4a", 0.1005, 0.2747, 0.5251], ["Se", "4a", 0.1345, 0.1673, 0.2084], ["Se", "4a", 0.3037, 0.4678, 0.5134], ["Se", "4a", 0.3041, 0.0499, 0.0241], ["Se", "4a", 0.3563, 0.1923, 0.796]], "relaxed_in": "r²SCAN+rVV10", "starting_structure": "a calculated one from the Alexandria database"}, "ground_state": {"method": "r²SCAN+rVV10", "program": "dft", "energy_above_hull_meV_per_atom": 131, "band_gap_eV": 1.32, "magnetic_order": "none"}, "notes_on_the_results": {"notes": ["With 2% less and more volume (steps of 0.02 in ln V), and the shape and atoms relaxed, the pressure changes by +0.48 and −0.44 GPa, which is a bulk modulus of 23.0 GPa. Each 1% of volume changes a by 0.36%, b by 0.34% and c by 0.62%, and the angles too.", "The r²SCAN+rVV10 gap changes by −38 meV when squeezed and by +43 meV when stretched, so dE/d ln V is 2.02 eV and dE/dP is −88.0 meV per GPa.", "The least direct gap changes by −46 meV when squeezed and by +55 meV when stretched. Those make no single slope. The squeezed side alone gives a dE/d ln V of 2.30 eV and the stretched side 2.77, and neither counts as a result.", "In this method a strain lowers the structure's energy, so it is mechanically unstable, and these results are for it with its symmetry kept."]}, "run_times": {"this_property": ["r²SCAN+rVV10 relaxation in a fixed cell, 9 runs (22 atoms, 72 k-points): from 45 s (4 steps) to 2.0 min (7 steps) on 16 vCPUs (AMD EPYC), summing to 12 min.", "r²SCAN+rVV10 single point with band energies, 3 runs (22 atoms, 24 k-points): from 22 s (bands at 53 k-points) to 32 s (bands at 54 k-points) on 16 vCPUs (AMD EPYC), summing to 83 s.", "Together these used 3.5 vCPU-hours."]}}